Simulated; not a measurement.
{"series": "Capture at the (+1/0) level of defects on a site of Zr in zircon, ZrSiO₄", "what_changes": "the atom that is put in", "about": "These values are gathered from the members' own records, and the series may have further members that aren't given here. A pair of members is compared in the methods that have both. The methods disagree on it if two put it in opposite orders, each by more than any stated margin, and it's otherwise too close to tell if one is within that margin. Signs are counted likewise. A percentage is null where the mean size is within the margin. Agreement between methods doesn't show that they're right.", "quantities": [{"quantity": "the level above the valence band, in eV", "methods_and_checks": ["DFT, in supercells of 120 to 224 sites, with the screened hybrid HSE06, r²SCAN with 1/ε∞ of exact exchange (DD-r²SCAN), the middle-range hybrid HISS and plain r²SCAN. Each has its own band edges and its own curves, along the line between the two charges' minima. A small v is a vacancy. HSE06's levels passed their lab check, missing 55 measured ones, mostly in Si, Ge and GaN, by 0.13 eV on average (10% of the gap), while HISS's and r²SCAN's failed it. HSE06's differences within a host missed by 0.14 eV, nearly their own mean size, its only three in oxides were about 0.4 eV too shallow, and no gate oxide or silicon nitride was checked."], "members": [{"member": "v_Zr", "note": "Its own record has further notes.", "HSE06": 1.09, "DD-r²SCAN": 1.86, "HISS": 1.75, "r²SCAN": 0.36}, {"member": "Y_Zr", "HSE06": 0.05, "DD-r²SCAN": 0.72, "HISS": 0.56}, {"member": "La_Zr", "note": "It's outside the gap in r²SCAN.", "HSE06": 0.16, "DD-r²SCAN": 0.76, "HISS": 0.58}], "agreement": {"margin": 0.03, "all methods": {"on_each_member's_sign": {"agree": 3, "disagree": 0}, "on_each_pair's_order": {"agree": 2, "disagree": 0, "too_close_to_tell": 1}}, "DD-r²SCAN against HSE06": {"on_each_member's_sign": {"agree": 3, "disagree": 0}, "on_each_pair's_order": {"agree": 3, "disagree": 0}, "mean_difference": 0.68, "mean_absolute_difference_as_percent_of_the_mean_size": 156.9, "mean_absolute_difference_in_changes_between_members_as_percent_of_their_mean_size": 16.3}, "HISS against HSE06": {"on_each_member's_sign": {"agree": 3, "disagree": 0}, "on_each_pair's_order": {"agree": 2, "disagree": 0, "too_close_to_tell": 1}, "mean_difference": 0.53, "mean_absolute_difference_as_percent_of_the_mean_size": 122.3, "mean_absolute_difference_in_changes_between_members_as_percent_of_their_mean_size": 23.1}}}, {"quantity": "the mean of the two charges' relaxation energies, in eV", "methods_and_checks": ["DFT, in supercells of 120 to 224 sites, with the screened hybrid HSE06, r²SCAN with 1/ε∞ of exact exchange (DD-r²SCAN), the middle-range hybrid HISS and plain r²SCAN. Each has its own band edges and its own curves, along the line between the two charges' minima. A small v is a vacancy. These missed their lab check: 20 in HSE06, mostly in GaN, were too large by 0.17 eV on average (53% of their mean), as an offset and not a factor, though changes within a host were good to 28%."], "members": [{"member": "v_Zr", "note": "Its own record has further notes. r²SCAN's rests on an extended curve.", "HSE06": 1.33, "DD-r²SCAN": 1.55, "HISS": 1.66, "r²SCAN": 0.91}, {"member": "Y_Zr", "note": "HSE06's, DD-r²SCAN's and HISS's rest on an extended curve.", "DD-r²SCAN": 1.34, "HISS": 1.39}, {"member": "La_Zr", "note": "HSE06's, DD-r²SCAN's and HISS's rest on an extended curve.", "DD-r²SCAN": 1.27, "HISS": 1.4}]}, {"quantity": "the classical barrier to capturing a hole, in eV, where the level is in the gap and the curves give one under 2.5", "methods_and_checks": ["DFT, in supercells of 120 to 224 sites, with the screened hybrid HSE06, r²SCAN with 1/ε∞ of exact exchange (DD-r²SCAN), the middle-range hybrid HISS and plain r²SCAN. Each has its own band edges and its own curves, along the line between the two charges' minima. A small v is a vacancy. These missed their lab check: half of 16 in HSE06 were 0.12 to 2.3 eV where the measured activation energy is under 0.09, so a high one doesn't show that the real capture is slow."], "members": [{"member": "v_Zr", "note": "Its own record has further notes. HSE06's, DD-r²SCAN's, HISS's and r²SCAN's rest on an extended curve.", "HSE06": 0.01, "DD-r²SCAN": 0.02, "HISS": 0.0, "r²SCAN": 0.04}, {"member": "Y_Zr", "note": "HSE06's and DD-r²SCAN's rest on an extended curve.", "DD-r²SCAN": 0.06}, {"member": "La_Zr", "note": "HSE06's, DD-r²SCAN's and HISS's rest on an extended curve.", "DD-r²SCAN": 0.03}]}]}